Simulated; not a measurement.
{"formula": "Li(H2SeO3)(HSeO3)", "space_group": "Pc", "property": "formation and cohesive energy", "units": {"formation energy": "eV per atom", "cohesive energy": "eV per atom"}, "notes": ["The measured volume is a single paper's, mostly at room temperature, and other papers' can differ from it by 1 or 2%.", "These energies are for 0 K, without zero-point motion, and without spin–orbit coupling unless their method names it.", "The starting structure is a measured one, of the deuterated compound, from the Crystallography Open Database, with 24 atoms in the primitive cell.", "A method without structure_from relaxed the crystal itself. Its time sums all of its runs on this crystal, with any search of magnetic orders. A method with structure_from starts from that ground state, whose runs its time leaves out, and so does one with relaxed_again_from, which then relaxes the crystal by its own method. Runs on elements and free atoms, which many crystals share, are mostly left out too. Machines differ, so like runs' times can differ severalfold. K-points are counted before symmetry."], "caution": "Some of these results are doubtful; see the notes after them.", "calculated": {"the local density approximation": [{"method": "LDA", "program": "our DFT code", "notes": ["Its PAW files were made for PBE, and in tests two programs' LDA formation energies typically differed by 0.01 eV per atom, and by 0.02 in oxides."], "values": {"formation energy": -1.335}, "volume_above_measured_percent": -9.9, "vCPU_hours": 0.24, "longest_run": "Our DFT code, LDA relaxation (24 atoms, 40 k-points, 10 steps): 27 s on 16 vCPUs (AMD EPYC)"}], "GGAs": [{"method": "BLYP", "program": "our DFT code", "caution": "Some of these results are doubtful; see the notes after them.", "values": {"formation energy": -1.013}, "volume_above_measured_percent": 24.7, "vCPU_hours": 0.41, "longest_run": "Our DFT code, BLYP relaxation (24 atoms, 40 k-points, 15 steps): 29 s on 16 vCPUs (Intel Xeon)"}, {"method": "PBE", "program": "VASP 6.6.1", "values": {"formation energy": -1.049}, "volume_above_measured_percent": 10.2}, {"method": "PBE", "program": "our DFT code", "values": {"formation energy": -1.053}, "volume_above_measured_percent": 10.1, "vCPU_hours": 0.34, "longest_run": "Our DFT code, PBE relaxation (24 atoms, 144 k-points, 2 steps): 30 s on 16 vCPUs (Intel Xeon)"}, {"method": "PBEsol", "program": "our DFT code", "values": {"formation energy": -1.134}, "volume_above_measured_percent": -2.0, "vCPU_hours": 0.17, "longest_run": "Our DFT code, PBEsol single point (24 atoms, 144 k-points): 21 s on 4 vCPUs (AMD EPYC)"}, {"method": "PBEsol", "program": "VASP 6.6.1", "values": {"formation energy": -1.133}, "volume_above_measured_percent": -2.1}, {"method": "revPBE", "program": "our DFT code", "caution": "Some of these results are doubtful; see the notes after them.", "values": {"formation energy": -0.939}, "volume_above_measured_percent": 75.1, "vCPU_hours": 0.42, "longest_run": "Our DFT code, revPBE relaxation (24 atoms, 40 k-points, 27 steps): 36 s on 16 vCPUs (AMD EPYC)"}, {"method": "RPBE", "program": "our DFT code", "caution": "Some of these results are doubtful; see the notes after them.", "values": {"formation energy": -0.939}, "volume_above_measured_percent": 67.7, "vCPU_hours": 0.47, "longest_run": "Our DFT code, RPBE relaxation (24 atoms, 40 k-points, 27 steps): 59 s on 16 vCPUs (AMD EPYC)"}], "GGAs with dispersion forces": [{"method": "BEEF-vdW", "program": "VASP 6.6.1", "values": {"formation energy": -1.012}, "volume_above_measured_percent": 14.0}, {"method": "optB86b-vdW", "program": "VASP 6.6.1", "values": {"formation energy": -1.118}, "volume_above_measured_percent": -1.0}, {"method": "optB88-vdW", "program": "VASP 6.6.1", "values": {"formation energy": -1.137}, "volume_above_measured_percent": -0.1}, {"method": "PBE+D3", "program": "our DFT code", "values": {"formation energy": -1.099}, "volume_above_measured_percent": -0.3, "vCPU_hours": 0.26, "longest_run": "Our DFT code, PBE+D3 single point (24 atoms, 144 k-points): 20 s on 4 vCPUs (AMD EPYC)"}, {"method": "rev-vdW-DF2", "program": "VASP 6.6.1", "values": {"formation energy": -1.109}, "volume_above_measured_percent": -0.5}, {"method": "revPBE+D3", "program": "our DFT code", "values": {"formation energy": -1.023}, "volume_above_measured_percent": -0.2, "vCPU_hours": 0.27, "longest_run": "Our DFT code, revPBE+D3 relaxation (24 atoms, 40 k-points, 10 steps): 27 s on 16 vCPUs (AMD EPYC)"}, {"method": "rVV10", "program": "VASP 6.6.1", "values": {"formation energy": -1.126}, "volume_above_measured_percent": 1.0}, {"method": "vdW-DF-cx", "program": "VASP 6.6.1", "values": {"formation energy": -1.087}, "volume_above_measured_percent": -1.2}, {"method": "vdW-DF2", "program": "VASP 6.6.1", "values": {"formation energy": -1.093}, "volume_above_measured_percent": 8.6}, {"method": "vdW-DF3-opt2", "program": "VASP 6.6.1", "values": {"formation energy": -1.14}, "volume_above_measured_percent": -2.0}], "meta-GGAs": [{"method": "LAK", "program": "VASP 6.6.1", "values": {"formation energy": -1.128}, "volume_above_measured_percent": 1.6}, {"method": "MS2", "program": "VASP 6.6.1", "values": {"formation energy": -1.055}, "volume_above_measured_percent": 2.2}, {"method": "r²SCAN", "program": "our DFT code", "values": {"formation energy": -1.099, "cohesive energy": 3.66}, "volume_above_measured_percent": -0.1, "vCPU_hours": 0.32, "longest_run": "Our DFT code, r²SCAN single point with band energies (24 atoms, 40 k-points, bands at 109 k-points): 22 s on 16 vCPUs (Intel Xeon)"}, {"method": "r²SCAN", "program": "VASP 6.6.1", "values": {"formation energy": -1.103, "cohesive energy": 3.64}, "volume_above_measured_percent": -0.2}, {"method": "r²SCAN+D3", "program": "our DFT code", "values": {"formation energy": -1.127}, "volume_above_measured_percent": -3.0, "vCPU_hours": 0.36, "longest_run": "Our DFT code, r²SCAN+D3 single point (24 atoms, 144 k-points): 21 s on 16 vCPUs (Intel Xeon)"}, {"method": "r²SCAN+D4", "program": "our DFT code", "values": {"formation energy": -1.129}, "volume_above_measured_percent": -2.5, "vCPU_hours": 0.37, "longest_run": "Our DFT code, r²SCAN+D4 single point with band energies (24 atoms, 40 k-points, bands at 109 k-points): 34 s on 16 vCPUs (Intel Xeon)"}, {"method": "r²SCAN+rVV10", "program": "our DFT code", "values": {"formation energy": -1.139, "cohesive energy": 3.73}, "volume_above_measured_percent": -3.5, "vCPU_hours": 0.39, "longest_run": "Our DFT code, r²SCAN+rVV10 relaxation (24 atoms, 40 k-points, 9 steps): 19 s on 16 vCPUs (Intel Xeon)"}, {"method": "SCAN", "program": "VASP 6.6.1", "values": {"formation energy": -1.139}, "volume_above_measured_percent": -1.6}], "hybrid functionals": [{"method": "B3LYP", "program": "our DFT code", "caution": "Some of these results are doubtful; see the notes after them.", "values": {"formation energy": -1.049}, "volume_above_measured_percent": 15.3, "vCPU_hours": 0.92, "longest_run": "Our DFT code, B3LYP relaxation (24 atoms, 12 k-points, 12 steps): 49 s on 16 vCPUs (AMD EPYC)"}, {"method": "HSE06", "program": "our DFT code", "values": {"formation energy": -1.052}, "volume_above_measured_percent": 6.6, "vCPU_hours": 0.83, "longest_run": "Our DFT code, HSE06 relaxation (24 atoms, 12 k-points, 10 steps): 70 s on 16 vCPUs (AMD EPYC)"}, {"method": "HSE06", "program": "VASP 6.6.1", "values": {"formation energy": -1.049}, "volume_above_measured_percent": 6.0}, {"method": "HSE06+D3", "program": "our DFT code", "values": {"formation energy": -1.095}, "volume_above_measured_percent": -3.5, "vCPU_hours": 0.76, "longest_run": "Our DFT code, HSE06+D3 relaxation (24 atoms, 12 k-points, 9 steps): 39 s on 16 vCPUs (AMD EPYC)"}, {"method": "HSEsol", "program": "our DFT code", "values": {"formation energy": -1.123}, "volume_above_measured_percent": -3.3, "vCPU_hours": 2.4, "longest_run": "Our DFT code, HSEsol relaxation (24 atoms, 12 k-points, 9 steps): 6.9 min on 16 vCPUs (AMD EPYC)"}, {"method": "PBE0", "program": "our DFT code", "values": {"formation energy": -1.055}, "volume_above_measured_percent": 6.3, "vCPU_hours": 0.87, "longest_run": "Our DFT code, PBE0 relaxation (24 atoms, 12 k-points, 11 steps): 81 s on 16 vCPUs (AMD EPYC)"}, {"method": "r²SCAN0", "program": "our DFT code", "values": {"formation energy": -1.088}, "volume_above_measured_percent": -1.7, "vCPU_hours": 0.79, "longest_run": "Our DFT code, r²SCAN0 relaxation (24 atoms, 12 k-points, 8 steps): 53 s on 16 vCPUs (AMD EPYC)"}, {"method": "r²SCANh", "program": "our DFT code", "values": {"formation energy": -1.093}, "volume_above_measured_percent": -0.8, "vCPU_hours": 0.76, "longest_run": "Our DFT code, r²SCANh relaxation (24 atoms, 12 k-points, 8 steps): 43 s on 16 vCPUs (AMD EPYC)"}]}, "without_a_value": [{"methods": ["AM05 in VASP"], "why": "It ran, and gave no value of this that we count. Its report says: Elemental O couldn't be calculated in AM05, so there is no formation energy."}, {"methods": ["r²SCAN in ABINIT"]}, {"methods": ["revTPSS in VASP"], "why": "Our set-up doesn't run it."}, {"methods": ["r²SCAN-L in VASP"], "why": "Our set-up doesn't run it."}, {"methods": ["OFR2 in VASP"], "why": "Our set-up doesn't run it."}], "notes_on_the_results": {"notes_on_several_methods": [{"methods": ["BLYP", "revPBE", "RPBE", "B3LYP"], "note": "Its relaxation moved far from the starting structure, so its bonding may differ from the real crystal's."}]}}